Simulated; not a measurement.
{"formula": "Ba(O2)2", "space_group": "C2/c", "property": "magnetic ordering temperature, exchange couplings and magnons", "method": {"name": "r²SCAN linear response, with a classical Monte Carlo", "program": "The DFT code and UppASD 6.0.2", "known_error": "Our tests had too few crystals with such spins to give its error, but a weak ferromagnet's temperature can be over ten times too high."}, "notes": ["These values belong to the calculated collinear order, which may well not be the real one, and another order would have others.", "The spins are turned slightly, with all the electrons free to relax, and the energy is mapped on E = −Σ J e·e over pairs of unit vectors, so a positive J favours parallel spins.", "The response is on a k-mesh of 600 points, with 112 empty bands and a smearing of 0.1 eV.", "The Curie–Weiss temperature is much rougher than an ordering temperature, and can have the wrong sign where couplings compete.", "An element's sites are numbered as they come in the structure.", "The remaining notes are on the crystal's structure and ground state.", "r²SCAN can give a metal moments that are too large, or that the real one lacks, and can choose the wrong order."], "caution": "Some of these results are doubtful; see the notes after them.", "values": {"curie_temperature_K": null}, "structure": {"cell": {"a": 5.11, "b": 8.391, "c": 6.743, "beta": 91.84}, "sites": [["Ba", "4e", 0, 0.149, 0.25], ["O", "8f", 0.0636, 0.1685, 0.6617], ["O", "8f", 0.0909, 0.4587, 0.042]], "relaxed_in": "r²SCAN", "starting_structure": "a calculated one from the Alexandria database"}, "ground_state": {"method": "r²SCAN", "program": "dft", "energy_above_hull_meV_per_atom": 58, "magnetic_order": "ferromagnetic", "kind_of_order_is_decided_in_this_method": false}, "notes_on_the_results": {"notes": ["None of the figures below is given as a value, since its spins lie on molecules or small clusters, whose atoms turn together, and the model takes each atom for a spin of its own.", "An oxide or a halide without a gap is often a false metal, whose couplings can be far from the real crystal's.", "In this calculation it is a metal. Its spins are O1 0.30 and O2 0.69 μB, with what they induce around them.", "The chief couplings in meV, each with the first atom's number of such neighbours: O2–O2 +425.4 (1 at 1.28 Å); O1–O1 +82.2 (1 at 1.38 Å); O1–O2 +9.2 (1 at 2.74 Å), +11.0 (1 at 2.83 Å), +3.2 (1 at 2.87 Å), +11.8 (1 at 2.89 Å), +2.4 (1 at 3.99 Å), +1.5 (1 at 3.99 Å).", "All of one atom's couplings add up to: O1 +133, O2 +466 meV. The model fades them out between 7 and 14 Å, and each sum is of the faded ones, though the chief couplings are given whole.", "In the model this order is stable against every small turn, so no spiral, canting or other order lies lower.", "In a classical Monte Carlo (UppASD) it orders at 223 K, against 1680 K in mean field. Many other orders have almost the same energy, and the order in which the simulated sample began may only be frozen in, so the Monte Carlo's figure is an upper bound. The Curie–Weiss temperature is +1550 K.", "Magnons, by UppASD's linear spin-wave theory without anisotropy: their band is 2590 meV wide, and the stiffness D of ħω = Dq² is 307 meV Å², the geometric mean of three principal values that run from 220 to 460. That is an exchange stiffness A of 3.4 pJ/m. The higher magnons would be broadened by the electrons' spin flips.", "The remaining notes are on the crystal's structure and ground state.", "The magnetic order is undecided, since the lowest states are too close to rank with confidence.", "The crystal's O₂ or O₃ groups have unpaired electrons, which r²SCAN spreads into a band. The superoxides of K, Rb and Cs are really insulators (Kováčik et al., 2012, arXiv:1206.1423), and this crystal may well be one too."]}, "run_times": {"this_property": ["r²SCAN single point (10 atoms, 96 k-points, spin-polarised, light settings): 19 s on 4 vCPUs (AMD EPYC).", "r²SCAN single point with exchange couplings (10 atoms, 600 k-points, spin-polarised): 27 min on 16 vCPUs (AMD EPYC).", "UppASD, classical Heisenberg Monte Carlo temperature scan with the model's ground state and spin waves (8 spins and 2,526 couplings per cell, supercells of some thousands of spins): 28 s on 16 vCPUs (AMD EPYC).", "Together these used 7.3 vCPU-hours."]}}